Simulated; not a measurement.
{"formula": "RbTl2RhBr6", "space_group": "P2_1/c", "property": "orbital make-up of the electronic states", "method": {"name": "r²SCAN+rVV10, with Löwdin's projections of the states", "program": "our DFT code", "known_error": "In our tests on 61 crystals, our DFT code and VASP agreed within 0.05 eV on a centre and 1 point on a share nine times in ten, but another choice of orbitals often changes a share by 10 to 60% of itself, and typically moves a centre by 0.1 eV, or by 0.3 for an early metal's d and 0.7 for a metal's p."}, "notes": ["Our DFT code projects the states on free atoms' orbitals, made orthogonal by Löwdin's method, and our own script averages over energy, so counts and shares are approximate.", "A shell's centre is the mean energy of the middle 80% of its filled states, over all its element's atoms, and its marks are the means around their 10% and 90% points. Its count includes its share of the bonds, so a formally empty shell has one too.", "Energies are from the valence-band top, and states are counted down to −12 eV, or −17 for Rb 4p, Tl 6s, Tl 6p and Br 4p. A shell may have gaps between its marks, so its centre is a mean and needn't be a level. Weight in a distant band can pull a mark far out, and the centre too.", "The shares of the highest filled and the lowest empty state are means over any states that are degenerate with them. Those within 0.3 eV can differ, since a flatter band nearby can outweigh that state.", "The rest of the states lies in shells that aren't named, such as most elements' outer s, or in no orbital, as between the atoms. Most metals' empty p shells aren't projected on, so their neighbours' counts and shares take in part of that weight.", "These states are calculated without spin–orbit coupling, which would split Br 4p, Rb 4p and Tl 6p.", "The remaining notes are on the crystal's structure and ground state.", "In our tests on compounds of Rh, Ir, Pd, Pt or Au with oxygen or a halogen, the gap in r²SCAN+rVV10 was typically 30 to 50% narrower than HSE06's, which may itself be too wide."], "values": {"filled_shells": {"Rb 4p": {"electrons_per_atom": 6.0, "centre_eV": -10.25, "lower_mark_eV": -10.4, "upper_mark_eV": -10.2}, "Tl 6s": {"electrons_per_atom": 1.9, "centre_eV": -3.82, "lower_mark_eV": -5.2, "upper_mark_eV": -0.6}, "Tl 6p": {"electrons_per_atom": 0.9, "centre_eV": null, "lower_mark_eV": null, "upper_mark_eV": -0.8}, "Rh 4d": {"electrons_per_atom": 7.8, "centre_eV": -2.09, "lower_mark_eV": -4.0, "upper_mark_eV": -0.3}, "Br 4p": {"electrons_per_atom": 5.3, "centre_eV": -2.2, "lower_mark_eV": -4.2, "upper_mark_eV": -0.7}}, "shares_within_0.3_eV_of_the_valence_band_top_percent": {"Br 4p": 46, "Rh 4d": 39, "Tl 6s": 12, "Tl 6p": 2, "the rest": 1}, "shares_within_0.3_eV_of_the_conduction_band_bottom_percent": {"Rh 4d": 47, "Br 4p": 42, "Tl 6p": 4, "Tl 6s": 1, "the rest": 6}, "shares_of_the_highest_filled_state_percent": {"Br 4p": 45, "Rh 4d": 37, "Tl 6s": 13, "Tl 6p": 4, "the rest": 1}, "shares_of_the_lowest_empty_state_percent": {"Rh 4d": 45, "Br 4p": 34, "Tl 6p": 9, "Tl 6s": 1, "the rest": 10}}, "structure": {"cell": {"a": 7.083, "b": 8.522, "c": 12.167, "beta": 119.8}, "sites": [["Rb", "2a", 0, 0, 0], ["Tl", "4e", 0.2001, 0.0787, 0.7498], ["Rh", "2d", 0.5, 0, 0.5], ["Br", "4e", 0.1724, 0.1454, 0.4709], ["Br", "4e", 0.2833, 0.7474, 0.9145], ["Br", "4e", 0.4208, 0.0793, 0.284]], "relaxed_in": "r²SCAN+rVV10", "starting_structure": "a calculated one from the Alexandria database"}, "ground_state": {"method": "r²SCAN+rVV10", "program": "our DFT code", "energy_above_hull_meV_per_atom": 50, "magnetic_order": "none"}, "notes_on_the_results": {"notes": ["Part of Tl 6p lies far down, among the s bands, which pull its lower mark down to −14.6 eV, and can pull its centre too, which comes out at −4.33 eV, so neither is given as a value.", "The highest energy at which Rb 4p holds most of the states is −10.32 eV, with no empty range between that and the next filled states."]}, "run_times": {"this_property": ["Our DFT code, r²SCAN+rVV10 single point with density of states (20 atoms, 36 k-points, 336-point k-mesh for the density of states): 99 s on 16 vCPUs (Intel Xeon)."]}}